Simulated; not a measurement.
{"formula": "In2NpBr6", "space_group": "P2_1/c", "property": "orbital make-up of the electronic states", "method": {"name": "r²SCAN+U (U = 1 eV on Np), with Löwdin's projections of the states", "program": "dft", "known_error": "We haven't tested it with a U on an f shell, and without a U another choice of orbitals often changes a share by 10 to 60% of itself, and typically moves a centre by 0.1 eV, or by 0.3 for an early metal's d and 0.7 for a metal's p."}, "notes": ["The DFT code projects the states on free atoms' orbitals, made orthogonal by Löwdin's method, and our own script averages over energy, so counts and shares are approximate.", "A shell's centre is the mean energy of the middle 80% of its filled states, over all its element's atoms, and its marks are the means around their 10% and 90% points. Its count includes its share of the bonds, so a formally empty shell has one too.", "Energies are from the valence-band top, and states are counted down to −12 eV, or −17 for In 5s, In 5p, Np 6d and Br 4p. A shell may have gaps between its marks, so its centre is a mean and needn't be a level. Weight in a distant band can pull a mark far out, and the centre too.", "The U lowers the filled states of the shell that it acts on and raises the empty ones, so these figures depend on its size.", "In reality the 5f states of Np are much changed by spin–orbit coupling and by correlation, which are left out, so their figures are only a rough guide.", "The shares of the highest filled and the lowest empty state are means over any states that are degenerate with them. Those within 0.3 eV can differ, since a flatter band nearby can outweigh that state.", "The rest of the states lies in shells that aren't named, such as most elements' outer s, or in no orbital, as between the atoms. Most metals' empty p shells aren't projected on, so their neighbours' counts and shares take in part of that weight.", "The d shell of Np is wide enough to take in part of the neighbours' states, so its weight in the filled states can be too high.", "These states are calculated without spin–orbit coupling, which would split Br 4p and In 5p.", "The remaining notes are on the crystal's structure and ground state.", "The ground state's moments on neptunium are the spins alone, without the orbital moments that spin–orbit coupling brings. The real moments on neptunium, and their order, may be quite different, or they may vanish.", "r²SCAN+U can choose the wrong magnetic order, or give one to a crystal that really has none."], "caution": "The crystal's structure or ground state is in some doubt; see the notes after the results.", "values": {"filled_shells": {"In 5s": {"electrons_per_atom": 2.0, "centre_eV": -2.01, "lower_mark_eV": -4.1, "upper_mark_eV": -0.2}, "In 5p": {"electrons_per_atom": 0.8, "centre_eV": null, "lower_mark_eV": null, "upper_mark_eV": -1.3}, "Np 6d": {"electrons_per_atom": 2.2, "centre_eV": null, "lower_mark_eV": null, "upper_mark_eV": -1.9}, "Np 5f": {"electrons_per_atom": 3.8, "centre_eV": -1.63, "lower_mark_eV": -2.4, "upper_mark_eV": -0.9}, "Br 4p": {"electrons_per_atom": 5.3, "centre_eV": -2.08, "lower_mark_eV": -3.3, "upper_mark_eV": -1.0}}, "shares_within_0.3_eV_of_the_valence_band_top_percent": {"In 5s": 47, "Br 4p": 45, "Np 5f": 4, "Np 6d": 2, "In 5p": 2, "the rest": 1}, "shares_within_0.3_eV_of_the_conduction_band_bottom_percent": {"Np 5f": 83, "Br 4p": 16, "the rest": 1}, "shares_of_the_highest_filled_state_percent": {"In 5s": 46, "Br 4p": 44, "Np 5f": 6, "Np 6d": 2, "In 5p": 2, "the rest": 1}, "shares_of_the_lowest_empty_state_percent": {"Np 5f": 85, "Br 4p": 13, "In 5s": 1, "the rest": 1}, "other_spins_edge_below_the_valence_band_top_eV": 0.06, "other_spins_edge_above_the_conduction_band_bottom_eV": 0.77, "top_and_bottom_have_opposite_spins": false}, "structure": {"cell": {"a": 7.472, "b": 8.462, "c": 12.601, "beta": 123.89}, "sites": [["In", "4e", 0.2851, 0.0988, 0.7618], ["Np", "2a", 0, 0, 0], ["Br", "4e", 0.1479, 0.0299, 0.2556], ["Br", "4e", 0.2278, 0.7209, 0.0546], ["Br", "4e", 0.3547, 0.1692, 0.0428]], "relaxed_in": "r²SCAN+U (U = 1 eV on Np)", "starting_structure": "a calculated one from the Open Quantum Materials Database"}, "ground_state": {"method": "r²SCAN+U", "program": "dft", "energy_above_hull_meV_per_atom": 97, "magnetic_order": "ferromagnetic", "kind_of_order_is_decided_in_this_method": false}, "notes_on_the_results": {"notes": ["Part of In 5p lies far down, among the s bands, which pull its lower mark down to −14.2 eV, and can pull its centre too, which comes out at −3.96 eV, so neither is given as a value.", "Part of Np 6d lies far down, among the s bands, which pull its lower mark down to −14.3 eV, and can pull its centre too, which comes out at −4.40 eV, so neither is given as a value.", "The remaining notes are on the crystal's structure and ground state.", "The magnetic order is undecided, since the lowest states are too close to rank with confidence. The spins lie 7.5 Å or more apart and hardly couple, so they would be paramagnetic at all but the lowest temperatures.", "The gap depends on the order: in r²SCAN+U and on the same k-points, another state, with opposed spins and no net moment, has a gap that is 0.07 eV wider.", "The electrons with a U may settle in several states, and this is the lowest that a search found in this cell."]}, "run_times": {"this_property": ["r²SCAN+U single point with density of states (18 atoms, 36 k-points, 336-point k-mesh for the density of states, spin-polarised): 5.2 min on 16 vCPUs (Intel Xeon)."]}}